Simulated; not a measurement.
{"formula": "Y3Pd8Zn", "space_group": "R3m", "property": "relaxed structure and formation energy", "method": {"name": "r²SCAN", "program": "dft", "known_error": "On alloys and other crystals with few anions or none in our tests, it missed measured formation enthalpies by 0.05 eV per atom and volumes by 1.5% on average. Its competing phases and elements may have used any of our builds. Put on one zero, their energies agreed within 0.13 meV per atom in nine of ten, but about one magnetic run in fifty ended in another state."}, "notes": ["The hull is built from a list of measured and predicted phases of these elements, in the same method. Most of those were relaxed by a learned potential and then loosely by DFT, which in a few left the potential's cell as it was.", "In our tests the cohesive energies of 22 transition metals missed by 0.4 eV per atom on average, and a compound carries its elements' errors in proportion.", "The states at the Fermi level are averaged over about 0.1 eV.", "A label such as Y1 counts that element's sites, in the structure's order.", "The formation energy is relative to hcp Y (ferromagnetic in r²SCAN, unlike the real metal; the moments lower that metal by about 40 meV per Y atom), fcc Pd (ferromagnetic in r²SCAN, unlike the real metal; the moments lower that metal by about 10 meV per Pd atom) and hcp Zn.", "Our list of phases has no other structure of this formula, so none was compared."], "values": {"formation_energy_eV_per_atom": -0.725, "energy_above_hull_meV_per_atom": 146, "cohesive_energy_eV_per_atom": 4.61, "band_gap_eV": 0.0, "states_at_fermi_level_per_eV_per_atom": 0.4, "unenhanced_sommerfeld_coefficient_mJ_per_K2_per_mol_of_atoms": 0.94, "density_g_per_cm3": 9.03, "volume_Å3_per_atom": 18.14, "magnetic_order": "none", "dimensions_of_bonding": 3, "is_polar": true, "nearest_neighbours_Å": {"Pd–Pd": 2.66, "Pd–Zn": 2.79, "Y–Pd": 2.95}, "neighbours": {"Y1": "12 Pd (3 at 2.98, 3 at 3.11 and 6 at 3.26 Å), 3 Zn at 3.13 Å and 1 Y at 3.44 Å", "Y2": "12 Pd (6 at 3.11, 3 at 3.15 and 3 at 3.17 Å) and 4 Y (1 at 3.44 and 3 at 3.46 Å)", "Y3": "12 Pd (6 at 2.95, 3 at 3.23 and 3 at 3.49 Å), 1 Zn at 3.30 Å and 3 Y at 3.46 Å", "Pd1": "6 Pd (3 at 2.67 and 3 at 2.69 Å), 3 Zn at 3.10 Å and 3 Y at 3.11 Å [distorted icosahedron]", "Pd2": "6 Pd (3 at 2.68 and 3 at 2.69 Å) and 6 Y (3 at 3.15 and 3 at 3.23 Å) [icosahedron]", "Pd3": "6 Pd (5 at 2.68 and 1 at 2.69 Å), 1 Zn at 2.79 Å and 5 Y (2 at 3.11, 2 at 3.26 and 1 at 3.49 Å) [icosahedron]", "Pd4": "6 Pd at 2.66 to 2.70 Å, 4 Y (2 at 2.95, 1 at 2.98 and 1 at 3.17 Å) and 2 Zn at 3.38 Å [distorted icosahedron]", "Zn": "12 Pd (3 at 2.79, 3 at 3.10 and 6 at 3.38 Å) and 4 Y (3 at 3.13 and 1 at 3.30 Å)"}, "lowest_mixture_of_other_formulas": [{"formula": "Y4Pd12Zn", "space_group": "Im-3m", "share_of_atoms": 0.696, "formation_energy_eV_per_atom": -0.871, "structure_is_from": "Alexandria"}, {"formula": "Y6Pd13Zn4", "space_group": "Im-3m", "share_of_atoms": 0.244, "formation_energy_eV_per_atom": -0.859, "structure_is_by_analogy": true}, {"formula": "Y3Pd5", "space_group": "Cmcm", "share_of_atoms": 0.061, "formation_energy_eV_per_atom": -0.93, "structure_is_from": "Alexandria"}], "energy_above_that_mixture_meV_per_atom": 146}, "structure": {"cell": {"a": 5.358, "c": 26.273}, "sites": [["Y", "3a", 0, 0, 0], ["Y", "3a", 0, 0, 0.1309], ["Y", "3a", 0, 0, 0.5229], ["Pd", "3a", 0, 0, 0.3199], ["Pd", "3a", 0, 0, 0.8202], ["Pd", "9b", 0.1664, 0.8336, 0.4037], ["Pd", "9b", 0.1681, 0.8319, 0.9034], ["Zn", "3a", 0, 0, 0.6486]], "relaxed_in": "r²SCAN", "before_relaxation": {"source": "a guess, made by putting other elements into a known structure and scaling its cell", "space_group": "R3m", "cell": {"a": 5.384, "c": 26.422}, "sites": [["Y", "3a", 0, 0, 0], ["Y", "3a", 0, 0, 0.1282], ["Y", "3a", 0, 0, 0.513], ["Pd", "3a", 0, 0, 0.318], ["Pd", "3a", 0, 0, 0.818], ["Pd", "9b", 0.1662, 0.8338, 0.4025], ["Pd", "9b", 0.1681, 0.8319, 0.9006], ["Zn", "3a", 0, 0, 0.6345]]}}, "notes_on_the_results": {"notes": ["DFT reaches this structure both by itself and after a learned potential has taken the relaxation's first steps. No distortion of lower symmetry was looked for, except any that an order of spins or orbitals brings, so the crystal may be unstable against one.", "No lower state came from starting with parallel spins."]}, "run_times": {"relaxation_and_ground_state": ["The learned potential PET-MAD, first guess at the structure, which DFT may not use (12 atoms): 18 s on 4 vCPUs (AMD EPYC).", "r²SCAN single point, 6 runs (12 atoms): from 12 s (49 k-points, spin-polarised) to 35 s (500 k-points) on 4 vCPUs (AMD EPYC), summing to 2.3 min.", "r²SCAN relaxation (12 atoms, 196 k-points, 5 steps): 13 s on 16 vCPUs (AMD EPYC).", "r²SCAN relaxation (12 atoms, 64 k-points, 5 steps): 14 s on 4 vCPUs (AMD EPYC).", "r²SCAN single point with band energies (12 atoms, 242 k-points, bands at 98 k-points): 17 s on 16 vCPUs (AMD EPYC).", "Together these used 19 vCPU-minutes."]}}